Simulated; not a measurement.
{"formula": "CoF2", "space_group": "P4_2/mnm", "property": "relaxed structure and ground state", "method": {"name": "PBE+D3", "program": "dft", "in_general": "The crystal is relaxed with density functional theory in a plane-wave PAW code, using PBE+D3, with spin. That is PBE, a GGA functional, with the D3(BJ) correction for dispersion forces. DFT starts from a learned potential's guess (PET-MAD or PET-OMat) where that lies near the starting structure, and from the starting structure too where the guess goes far. A few collinear magnetic orders are tried wherever a moment survives, and the relaxation keeps the starting symmetry unless such an order lowers it. All this is at 0 K, for perfectly ordered crystals, without zero-point energy, spin–orbit coupling or a Hubbard U."}, "caution": "Some of these results are doubtful; see the notes after them.", "values": {"volume_Å3_per_atom": 11.8, "density_g_per_cm3": 4.55, "formation_energy_eV_per_atom": -1.701, "band_gap_eV": 0.54, "least_direct_gap_eV": 0.63, "magnetic_order": "antiferromagnetic", "net_spin_moment_μB_per_formula_unit": 0.0, "largest_atomic_spin_moment_μB": 2.51}, "structure": {"cell": {"a": 4.701, "c": 3.205}, "sites": [["Co", "2a", 0, 0, 0], ["F", "4f", 0.303, 0.303, 0]], "relaxed_in": "PBE+D3", "starting_structure": "a measured one from the Crystallography Open Database", "before_relaxation": {"space_group": "P4_2/mnm", "cell": {"a": 4.696, "c": 3.179}, "sites": [["Co", "2a", 0, 0, 0], ["F", "4f", 0.3034, 0.3034, 0]]}}, "measured": ["Measured at 293 K: a = 4.696 Å and c = 3.179 Å (O'Toole and Streltsov, Acta Crystallographica B, 2001; COD 2103614). The relaxed volume is 1.0% larger. In the measured cell, the relaxed fractional coordinates put every atom within 0.01 Å of its measured place."], "notes_on_the_results": {"notes": ["Relaxed CoF₂: space group P4_2/mnm, 6 atoms in the primitive cell, 11.80 Å³ per atom, 4.55 g/cm³", "Neighbours: Co has 6 F (2 at 2.01 and 4 at 2.07 Å) [CoF₆ octahedron, angles 79 to 101°]. F has 3 Co (1 at 2.01 and 2 at 2.07 Å). The shortest Co–Co distance is 3.20 Å.", "Formation energy: −1.701 eV per atom, from ferromagnetic hcp Co (space group P6_3/mmc) and F₂ molecules.", "D3's coefficients for Co aren't steady in this crystal. As its lengths go from 85% to 102%, their change moves D3's energy by 27 meV per atom, by the program s-dftd3. In our tests of HSE06+D3, crystals in which it moved by over 8 meV per atom typically came out 2% larger in volume than in r²SCAN+rVV10, and others 3% smaller. So this cell and its energy may be false.", "Magnetism: antiferromagnetic, with no net moment. Spins are parallel out to 3.20 Å, and opposed in all of the Co–Co pairs at 3.69 Å and in none at 4.70 Å. The spins form alternating (100) layers, 2.4 Å apart. The moments within atomic spheres, whose radii are about 0.4 of each atom's shortest bond and so grow with it, are Co ±2.51 μB.", "This is the lowest state found from 11 collinear starts. On the structure relaxed from parallel spins, rougher runs with fewer k-points give the states these energies in meV per Co, by the share of Co–Co pairs that are opposed: this order (none at 3.23 Å, all at 3.68 Å and none at 4.68 Å), −19.9; half at 3.23 Å, 3/4 at 3.68 Å and 1/4 at 4.68 Å, −18.9; half at 3.23 Å, 3/4 at 3.68 Å and none at 4.68 Å, −18.2; all at 3.23 Å, half at 3.68 Å and half at 4.68 Å, −16.9; parallel, 0. With each relaxed and with the full k-points, this state lies 21 meV per Co below parallel spins. The list leaves out further states, from −15.5 up.", "Band gap (PBE+D3): 0.54 eV, indirect, from M to A. The least direct gap is 0.63 eV, at a point near k = (0.23, 0.23, 0.5). Here k is in the reciprocal axes of the conventional cell."], "on_the_method": {"caveats": ["D3's coefficients for Co aren't steady in this crystal. As its lengths go from 85% to 102%, their change moves D3's energy by 27 meV per atom, by the program s-dftd3. In our tests of HSE06+D3, crystals in which it moved by over 8 meV per atom typically came out 2% larger in volume than in r²SCAN+rVV10, and others 3% smaller. So this cell and its energy may be false.", "D3's coefficients change steeply with this crystal's size, which may have given it a false cell, energy, modulus or magnetic order."]}}, "run_times": {"this_calculation": ["PBE+D3 single point, 20 runs: from 1 s (6 atoms, 160 k-points, light settings) to 21 s (12 atoms, 256 k-points, spin-polarised) on 4 vCPUs (AMD EPYC), summing to 2.9 min.", "PBE+D3 relaxation, 3 runs (spin-polarised): from 15 s (6 atoms, 250 k-points, 5 steps) to 46 s (12 atoms, 5×5×5 k-mesh, 7 steps) on 4 vCPUs (AMD EPYC), summing to 95 s.", "PBE+D3 single point with band energies, 2 runs (6 atoms, 512 k-points, spin-polarised): 18 s (bands at 267 k-points) and 18 s (bands at 45 k-points) on 4 vCPUs (AMD EPYC).", "s-dftd3, D3 dispersion energies at several volumes (6 atoms): 1 s on 4 vCPUs (AMD EPYC).", "Together these used 20 vCPU-minutes."]}}